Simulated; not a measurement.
{"material": "amorphous Hf₄₀La₂₅Ta₂₃Sr₁₂ oxide", "nominal_atomic_percent": {"Hf": 13.94, "La": 8.71, "O": 65.16, "Sr": 4.18, "Ta": 8.01}, "how_its_cells_were_made": "The learned potential PET-MAD-S 1.6 cooled 6 melts of about 100 atoms (starting temperature 4300 to 4500 K) at 94 to 99 K/ps, with its pressure corrected to DFT's, to 45% of their starting temperature, and then to 300 K in a few ps. VASP, in r²SCAN+rVV10 without spin, then relaxed each glass's atoms and volume at 0 K. Springs kept the hot anions from pairing. So fast a quench leaves more disorder than a real glass has, and the composition may really crystallise or unmix.", "cells": 6, "density": {"method": "The volume that VASP's r²SCAN+rVV10 gave after the learned potential's quench.", "known_error": "It was 4% from the measured density (root mean square) in 45 oxide glasses and dense films.", "g_per_cm3": 7.7}, "thermal_conductivity": {"method": "Calculated by the harmonic theory of Allen and Feldman, in r²SCAN+rVV10 without spin, by our plane-wave PAW DFT code. That relaxed each cell's atoms again at its volume, to 0.003 eV/Å, and found its force constants by perturbation theory, at 500 eV and Γ. They were interpolated to 4×4×4 wavevectors, with the long-ranged forces of the Born charges. A mode's diffusivity sums its couplings to the others by the heat flux, and we gave that sum's delta function a Gaussian's standard deviation of 0.92 to 1 meV, which is four spacings of the lower half of the modes. The modes have Bose–Einstein statistics, and the structure is frozen at every temperature. Anharmonicity, the long free paths of sound waves, any electrons' heat and a film's interfaces are left out.", "known_error": "It usually reads low, and it failed its check on films. For about 55 bulk oxide glasses at room temperature, it gave a median 0.8 of the measured value, and 0.65 to 1.1 for eight in ten. About a quarter of those were measured as diffusivities, which we multiplied by our own heat capacities. For 19 oxide and nitride films the median was 0.8 too, but that range was 0.5 to 1.6, and it predicted the changes between one laboratory's films no better than assuming none. In–Zn and In–Ga–Zn oxides read 0.45 to 0.75, and no oxide of Hf or Zr could be checked. Other temperatures are nearly unchecked, and the cold values can be much lower still, as Si₃N₄'s was at 100 K.", "numerical_tests": "In tests on three to fourteen oxide cells each, other k-points, a higher cutoff or HSE06 moved the value at 300 K by under 2%. Twice the atoms moved Al₂O₃'s by 2%, and SiO₂'s by −1 ± 8%. VASP's force constants, with our own sum, agreed within 3% in two cells.", "at_300_k_w_per_m_k": 0.704, "its_standard_error_over_the_cells": 0.01, "by_cell_at_300_k_w_per_m_k": {"1": 0.767, "2": 0.69, "3": 0.708, "4": 0.675, "5": 0.69, "6": 0.697}, "thermal_diffusivity_at_300_k_mm2_per_s": 0.308, "by_temperature_w_per_m_k": {"100 K": 0.377, "150 K": 0.502, "200 K": 0.593, "250 K": 0.658, "300 K": 0.704, "400 K": 0.762, "500 K": 0.794, "600 K": 0.813}}, "minimum_thermal_conductivity": {"method": "Cahill and Pohl's formula, for comparison, with the speeds of sound from Voigt's averages of VASP's r²SCAN+rVV10 elastic constants. For those a learned potential proposed how the ions follow a strain.", "known_error": "For about 75 oxides and nitrides, the value at 300 K was a median 1.0 times the measured one, and 0.7 to 1.6 for eight in ten. Such cells' Young's moduli average about a fifth under the measured ones, so the speeds are probably a tenth low.", "longitudinal_and_transverse_speeds_km_per_s": [4.4, 2.24], "at_300_k_w_per_m_k": 0.78, "at_high_temperature_w_per_m_k": 0.84}, "thermodynamics": {"method": "Our harmonic sums over the same r²SCAN+rVV10 modes of our DFT code, at constant volume.", "known_error": "They weren't checked against measurements. They leave out anharmonicity, expansion, the glass transition and the configurational entropy.", "heat_capacity_j_per_g_k": {"100 K": 0.138, "150 K": 0.197, "200 K": 0.241, "250 K": 0.274, "300 K": 0.297, "400 K": 0.327, "500 K": 0.344, "600 K": 0.354}, "vibrational_entropy_at_300_k_j_per_k_and_mole_of_atoms": 22.5, "zero_point_energy_mev_per_atom": 62.8}, "vibrations": {"method": "Our sums over the same harmonic r²SCAN+rVV10 modes and Allen–Feldman diffusivities of our DFT code, with the cells pooled. A participation ratio is 1 where all atoms share a mode's energy equally.", "known_error": "They weren't checked against measurements. In four cells of various glasses, VASP's wavenumbers agreed within about 5 cm⁻¹ (root mean square). So small a cell describes the lowest band poorly, and overstates a localised mode's participation ratio.", "columns": ["per cent of the modes", "their mean diffusivity in mm²/s", "per cent of the conductivity at 300 K", "their mean participation ratio at Γ", "per cent of the infrared intensity at Γ, by the Born charges of every cell"], "by_wavenumber_per_cm": {"0 to 50": [2.8, 0.664, 7.7, 0.2, 0.2], "50 to 100": [10.2, 0.424, 17.8, 0.25, 1.2], "100 to 150": [11.4, 0.354, 16.4, 0.28, 2.7], "150 to 200": [10.1, 0.274, 10.9, 0.34, 5.0], "200 to 250": [8.3, 0.217, 6.8, 0.35, 6.0], "250 to 300": [7.1, 0.243, 6.2, 0.33, 12.3], "300 to 350": [6.8, 0.274, 6.4, 0.32, 14.4], "350 to 400": [6.9, 0.289, 6.4, 0.32, 11.9], "400 to 450": [6.4, 0.274, 5.3, 0.29, 9.7], "450 to 500": [5.7, 0.268, 4.2, 0.26, 7.3], "500 to 550": [5.1, 0.265, 3.4, 0.22, 7.6], "550 to 600": [4.5, 0.288, 3.0, 0.23, 6.9], "600 to 650": [4.1, 0.276, 2.4, 0.21, 6.0], "650 to 700": [2.8, 0.265, 1.4, 0.2, 2.8], "700 to 750": [2.6, 0.26, 1.1, 0.21, 3.0], "750 to 800": [2.4, 0.155, 0.6, 0.14, 1.6], "800 to 850": [1.9, 0.046, 0.1, 0.06, 1.1], "850 to 900": [0.6, 0.03, 0.0, 0.05, 0.2], "900 to 950": [0.1, 0.053, 0.0, 0.04, 0.2]}}, "dielectric_response": {"method": "Perturbation theory in r²SCAN+rVV10 by our DFT code, on a shifted 2×2×2 mesh, with the ions' part from the harmonic modes at Γ. One soft mode can dominate that part in a cell, so these are medians over every cell.", "known_error": "These weren't themselves checked against measurements. In 356 oxide cells both constants were a median 2% above those of a method in VASP, whose static constant erred by about 25% against measured oxides. That one was 1.6 to 1.8 times too high for five of nine films with much La or Zr, and only 0.4 to 0.6 of the four highest measured constants, those of Nb₂O₅, SrTa₂O₆, LaLuO₃ and a bismuth borate.", "electronic_dielectric_constant": 4.11, "static_dielectric_constant": 20.5, "mean_born_charges_e": {"Hf": 4.86, "La": 4.26, "O": -2.43, "Sr": 2.62, "Ta": 5.34}}, "run_times": ["r²SCAN+rVV10 relaxation, perturbation theory with a field and Allen–Feldman sums in our DFT code, 6 runs (98 to 103 atoms): 706 to 1,047 s each on 16 vCPUs (AMD EPYC)."]}